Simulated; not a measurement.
{"formula": "MgHfCoIr", "space_group": "F-43m", "property": "plasma frequency and Fermi velocity", "method": {"name": "r²SCAN", "program": "The DFT code and BoltzTraP2 26.3.1", "known_error": "In our tests on 28 metals, its plasma frequencies missed the measured ones by 13% in the median and were mostly too high, most of all in the magnets Fe and FeSn, at 1.7 and 2.6 times the measured."}, "notes": ["BoltzTraP2 interpolated the bands from 396 irreducible k-points. The sums over the Fermi surface are at 300 K, without spin–orbit coupling, averaged over magnetic domains. The plasma frequency is Drude's, unscreened. All electrons are taken to have one mean free path λ, which isn't calculated. Correlations that make electrons heavier are left out.", "These are the figures of the magnetic order that is given, and can change much with that order.", "The remaining notes are on the crystal's structure and ground state.", "r²SCAN puts the magnetic metals Cr, Fe and Co too low in energy beside many of their compounds, so one that has been made can seem unstable, most of all where that element is among its competing phases.", "A non-collinear magnetic order, of which none was calculated, may be lower.", "r²SCAN can give a metal moments that are too large, or that the real one lacks, and can choose the wrong order."], "caution": "The crystal's structure or ground state is in some doubt; see the notes after the results.", "structure": {"cell": {"a": 6.276}, "sites": [["Mg", "4a", 0, 0, 0], ["Hf", "4b", 0.5, 0.5, 0.5], ["Co", "4c", 0.25, 0.25, 0.25], ["Ir", "4d", 0.75, 0.75, 0.75]], "relaxed_in": "r²SCAN", "starting_structure": "a calculated one from the Alexandria database"}, "values": {"plasma_frequency_eV": 3.82, "rms_fermi_velocity_1e5_m_per_s": 4.83, "resistivity_times_mean_free_path_1e-16_ohm_m2": 18.0}, "ground_state": {"method": "r²SCAN", "program": "dft", "energy_above_hull_meV_per_atom": 17, "magnetic_order": "antiferromagnetic"}, "notes_on_the_results": {"notes": ["On their own k-mesh, these sums have 0.37 states per eV and atom at the Fermi level.", "The remaining notes are on the crystal's structure and ground state.", "In its magnetic order, a distortion strains the crystal by up to 0.6%, which is averaged out in the structure that is given."]}, "run_times": {"this_property": ["r²SCAN single point with band energies, 5 runs (8 atoms, 1,728 k-points, spin-polarised): from 39 s (bands at 72 k-points) to 64 s (bands at 320 k-points) on 16 vCPUs (AMD EPYC), summing to 4.4 min.", "BoltzTraP2, band interpolation and Boltzmann transport, 3 runs (8 atoms, 10 bands): from 8 s (72 irreducible k-points) to 13 s (396 irreducible k-points) on 4 vCPUs (AMD EPYC), summing to 29 s.", "Together these used 72 vCPU-minutes."]}}